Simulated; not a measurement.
{"formula": "Na2C2", "space_group": "Immm", "property": "spin–orbit splittings at the band edges", "method": {"name": "r²SCAN with spin–orbit coupling", "program": "dft", "known_error": "In our tests on 11 semiconductors with no atom heavier than tellurium, r²SCAN's split-off energies were typically 5% under the measured ones (in Carrier and Wei, arXiv:cond-mat/0403409), while its gaps are usually too narrow, and its spin splittings have had only one test against measurement (Sakano et al., arXiv:1205.3005)."}, "notes": ["The bands, and so the gap, were made self-consistent with spin–orbit coupling, with no atom moved.", "The crystal has an inversion, which with time reversal keeps every level twofold, so no band's spins are split.", "Coordinates of k are in the reciprocal axes of the conventional cell.", "The remaining notes are on the crystal's structure and ground state.", "The gap in r²SCAN is typically 20 to 30% too narrow, by our tests."], "values": {"r²SCAN_gap_without_the_coupling_eV": 3.79, "r²SCAN_gap_with_the_coupling_eV": 3.79, "valence_top_at": "zone-boundary point k = (0.5, 0.5, 0.5)", "conduction_bottom_at": "zone-boundary point k = (0.5, 0.5, 0)", "valence_spin_splitting_meV": 0, "valence_spin_splitting_coefficient_α_eV_Å": 0, "conduction_spin_splitting_meV": 0, "conduction_spin_splitting_coefficient_α_eV_Å": 0}, "structure": {"cell": {"a": 4.123, "b": 5.401, "c": 6.321}, "sites": [["Na", "4i", 0, 0, 0.2455], ["C", "4g", 0, 0.384, 0]], "relaxed_in": "r²SCAN", "starting_structure": "a measured one from the Crystallography Open Database"}, "ground_state": {"method": "r²SCAN", "program": "dft", "energy_above_hull_meV_per_atom": 114, "magnetic_order": "none"}, "notes_on_the_results": {"notes": ["Without the coupling, neither edge is a threefold level that lies clear of the other bands, so no split-off energy is given."]}, "run_times": {"this_property": ["r²SCAN+SOC single point with band energies (4 atoms, 144 k-points, with a search for the band edges over many further k-points): 9 s on 4 vCPUs (AMD EPYC)."]}}